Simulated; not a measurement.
{"formula": "Mg2Rh", "space_group": "I4/mmm", "property": "relaxed structure and formation energy", "method": {"name": "r²SCAN", "program": "dft", "known_error": "On alloys and other crystals with few anions or none in our tests, it missed measured formation enthalpies by 0.05 eV per atom and volumes by 1.5% on average."}, "notes": ["A learned potential took the relaxation's first steps, and DFT finished it. No distortion of lower symmetry was looked for, except any that an order of spins or orbitals brings, so the crystal may be unstable against one.", "The hull is built from a list of measured and predicted phases of these elements, in the same method. Most of those were relaxed by a learned potential and then loosely by DFT, which in a few left the potential's cell as it was.", "In our tests the cohesive energies of 22 transition metals missed by 0.4 eV per atom on average, and a compound carries its elements' errors in proportion.", "The states at the Fermi level are averaged over about 0.1 eV.", "The formation energy is relative to hcp Mg and fcc Rh.", "Our list of phases has no other structure of this formula, so none was compared."], "structure": {"cell": {"a": 3.184, "c": 9.988}, "sites": [["Mg", "4e", 0, 0, 0.3563], ["Rh", "2a", 0, 0, 0]], "relaxed_in": "r²SCAN", "before_relaxation": {"source": "a calculated one from the Materials Project", "space_group": "I4/mmm", "cell": {"a": 3.172, "c": 10.109}, "sites": [["Mg", "4e", 0, 0, 0.3572], ["Rh", "2a", 0, 0, 0]]}}, "values": {"formation_energy_eV_per_atom": -0.43, "energy_above_hull_meV_per_atom": 0, "cohesive_energy_eV_per_atom": 3.38, "band_gap_eV": 0.0, "states_at_fermi_level_per_eV_per_atom": 0.3, "unenhanced_sommerfeld_coefficient_mJ_per_K2_per_mol_of_atoms": 0.7, "density_g_per_cm3": 4.97, "volume_Å3_per_atom": 16.88, "magnetic_order": "none", "dimensions_of_bonding": 3, "is_polar": false, "nearest_neighbours_Å": {"Mg–Rh": 2.67}, "neighbours": {"Mg": "4 Rh at 2.67 Å and 9 Mg (1 at 2.87, 4 at 3.10 and 4 at 3.18 Å)", "Rh": "8 Mg at 2.67 Å [cube]"}, "shortest_distances_of_other_pairs_Å": {"Rh–Rh": 3.18}, "lowest_mixture_of_other_formulas": [{"formula": "Mg5Rh2", "space_group": "P6_3/mmc", "share_of_atoms": 0.583, "formation_energy_eV_per_atom": -0.37, "structure_is_from": "the Materials Project"}, {"formula": "Mg3Rh2", "space_group": "I4/mmm", "share_of_atoms": 0.417, "formation_energy_eV_per_atom": -0.446, "structure_is_by_analogy": true}], "energy_above_that_mixture_meV_per_atom": -28}, "notes_on_the_results": {"notes": ["The relaxed crystal is itself among the listed phases, one from the Materials Project, and the Materials Project or the COD lists a sample in its space group.", "No lower state came from starting with parallel spins."]}, "run_times": {"relaxation_and_ground_state": ["r²SCAN single point, 4 runs (3 atoms): from 2 s (800 k-points, light settings) to 6 s (800 k-points, spin-polarised, light settings) on 4 vCPUs (AMD EPYC), summing to 15 s.", "r²SCAN relaxation (3 atoms, 800 k-points, 7 steps): 14 s on 4 vCPUs (AMD EPYC).", "r²SCAN relaxation (3 atoms, 3,969 k-points, 8 steps): 24 s on 16 vCPUs (Intel Xeon).", "r²SCAN single point with band energies (3 atoms, 864 k-points, bands at 349 k-points): 5 s on 4 vCPUs (AMD EPYC).", "Together these used 8.7 vCPU-minutes."]}}